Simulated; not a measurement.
{"reaction": "Hf(NMe2)3(NSi2H6) → Hf(NMe2)3 + NSi2H6", "what": "Loss of NSi2H6 from tris(dimethylamido)(disilylamido)hafnium as a radical, in the gas", "ligands": {"NMe2": "dimethylamido", "NSi2H6": "disilylamido"}, "about": "Each species is calculated as one uncharged molecule in vacuum, in its lowest form found, whatever its form in a real solid, liquid or vapour. Molecules are chosen to fill series, and some have never been made.", "series": ["Loss of NSi2H6 from M(NMe2)3(NSi2H6) as a radical, in the gas", "Loss of X from Hf(NMe2)3X as a radical, in the gas"], "method": {"program": "The DFT code, in Gaussian basis sets, with all electrons and scalar relativity (X2C).", "structures": "Shapes, conformers and spins were searched with the learned potential OrbMol-v2. The lowest few of each spin were then relaxed in PBE0-D3(BJ), which also gave the harmonic vibrations. That used x2c-TZVPPall on C and H, and the energies' basis on other atoms.", "energies": "Single points on those structures, each with a search for lower electronic states, in x2c-TZVPPall (quadruple zeta from K on) with added diffuse functions, and with no counterpoise correction. Open shells are unrestricted, and so is a singlet where that lowers it. Each species has the spin that is lowest in ωB97M-V, which is the main method. ωB97M(2) is a double hybrid. Its second-order term can fail badly for a partly filled d shell, above all in the first row.", "CCSD(T)": "On restricted Hartree–Fock orbitals, in x2c-TZVPPall, plus MP2's change on going to x2c-QZVPPall with added diffuse functions. Hf to Hg instead have cc-pwCVTZ-PP and cc-pwCVQZ-PP, with core potentials. The valence is correlated, with any shells just under it, and the rest is frozen. It isn't extrapolated to a complete basis.", "thermal_terms": "An ideal gas at 1 bar, of rigid rotors with PBE0-D3(BJ)'s unscaled harmonic vibrations. The entropy of modes under about 100 cm⁻¹ is damped by Grimme's formula. Only one conformer counts, so entropies and free energies of floppy molecules are rough. All the methods share these terms, and the spin–orbit shift.", "charges_and_bond_orders": "Intrinsic charges and spin populations come from the DFT code's own form of intrinsic atomic orbitals, and bond orders are Wiberg–Mayer indices in similar orbitals.", "spin_orbit_coupling": "Its shift is that of self-consistent two-component PBE0, in a triple-zeta basis with spin–orbit core potentials on heavy atoms. A light degenerate radical has its first-order lowering instead, and a free F, Cl or Br atom has its hydride's shift plus that lowering (an atom's from the DFT code's built-in PBE atom)."}, "check_against_measurements": "This reaction counts as unchecked, as the check had too few cases like it. On 30 measured transition metals' bond enthalpies (nearly all to F, Cl or methyl, and none of them to Zr or Hf), ωB97M-V is off by a mean of 18 kJ/mol (4.8%), and passes the marks that were set beforehand.", "check_of_the_search": "Of 139 random reactions that were searched again, with 2.5 times the effort and other random starts, 0 of 263 species and 2 of 32 saddles came out over 4 kJ/mol lower. The largest fall in a barrier was 41 kJ/mol (13%). The reaction enthalpies moved by a mean of 0.1 kJ/mol (0.04%). That leaves out 1 whose repeat hadn't ended.", "products_less_reactants": {"enthalpy_at_298_K_kJ_per_mol": {"ωB97M-V": 497.6, "PBE0-D3(BJ)": 477.7, "r²SCAN-D4": 464.3, "ωB97M(2)": 502.1, "CCSD(T)": 501.1}, "agreement": "The 5 values agree on its sign. They span 38 kJ/mol, or 8% of ωB97M-V's.", "its_parts_kJ_per_mol": {"ωB97M-V electronic energy": 506.5, "spin–orbit shift": 0.2, "PBE0-D3(BJ) zero-point energy": -10.5, "heating to 298 K": 1.4}, "PBE0-D3(BJ)_entropy_at_298_K_J_per_mol_K": 195, "ωB97M-V_Gibbs_energy_at_1_bar_kJ_per_mol": {"298 K": 439, "500 K": 399, "700 K": 360}, "D3(BJ)_dispersion's_part_of_PBE0's_value_kJ_per_mol": 30.1}, "the_broken_bond_in_PBE0-D3(BJ)": {"ligand": "NSi2H6", "distances_Å": {"Hf–N": 2.088}, "bond_order": 0.78, "relaxed_force_constant_N_per_m": 226, "ligand's_intrinsic_charge_e": -0.48, "ligand's_Bader_charge_e": -0.69, "electronic_energy_to_part_the_unrelaxed_fragments_kJ_per_mol": 508, "their_relaxation_afterwards_kJ_per_mol": {"the rest": -11, "the ligand": -10}}, "ceilings_on_the_rate": {"method": "A rough ceiling, as no path was searched: the equilibrium constant, times the rate at which the two products would rejoin if every collision of hard spheres 5 Å across did so, and at most kT/h. A barrier to rejoining, a change of spin or the need to line up makes the real rate lower, perhaps by powers of ten. It's the forward rate alone, in the high-pressure limit, so a small molecule at a reactor's pressure can be far slower, and a surface far faster. The rates aren't checked against measurements, and an error of 10 kJ/mol changes one 8-fold at 300 °C. The methods share their entropies, whose error can be tenfold too, and isn't in the spread.", "200 °C": {"log10_of_the_rate_per_s": {"ωB97M-V": -35.0, "PBE0-D3(BJ)": -32.8, "r²SCAN-D4": -31.3, "ωB97M(2)": -35.5, "CCSD(T)": -35.4}, "spread_across_methods_in_powers_of_ten": 4.2, "in_ωB97M-V": {"set_by": "the products' parting", "ΔH_kJ_per_mol": 496, "log10_of_the_prefactor_of_exp(−ΔH/RT)_per_s": 19.7}}, "300 °C": {"log10_of_the_rate_per_s": {"ωB97M-V": -25.4, "PBE0-D3(BJ)": -23.6, "r²SCAN-D4": -22.4, "ωB97M(2)": -25.9, "CCSD(T)": -25.8}, "spread_across_methods_in_powers_of_ten": 3.4, "in_ωB97M-V": {"set_by": "the products' parting", "ΔH_kJ_per_mol": 495, "log10_of_the_prefactor_of_exp(−ΔH/RT)_per_s": 19.6}}, "400 °C": {"log10_of_the_rate_per_s": {"ωB97M-V": -18.8, "PBE0-D3(BJ)": -17.2, "r²SCAN-D4": -16.2, "ωB97M(2)": -19.1, "CCSD(T)": -19.0}, "spread_across_methods_in_powers_of_ten": 2.9, "in_ωB97M-V": {"set_by": "the products' parting", "ΔH_kJ_per_mol": 493, "log10_of_the_prefactor_of_exp(−ΔH/RT)_per_s": 19.5}}}, "species": [{"species": "Hf(NMe2)3(NSi2H6)", "name": "tris(dimethylamido)(disilylamido)hafnium", "formula": "C6H24HfN4Si2", "spin": "singlet", "starts_relaxed": {"by the learned potential": 32, "by DFT, until clearly higher": 2}, "in_PBE0-D3(BJ)": {"bonds_to_the_centre": [{"ligand": "NMe2", "count": 2, "distances_Å": {"Hf–N": 2.029}, "bond_order": 0.98, "relaxed_force_constant_N_per_m": 307, "ligand's_intrinsic_charge_e": -0.31}, {"ligand": "NMe2", "count": 1, "distances_Å": {"Hf–N": 2.018}, "bond_order": 1.01, "relaxed_force_constant_N_per_m": 319, "ligand's_intrinsic_charge_e": -0.3}, {"ligand": "NSi2H6", "count": 1, "distances_Å": {"Hf–N": 2.088}, "bond_order": 0.78, "relaxed_force_constant_N_per_m": 226, "ligand's_intrinsic_charge_e": -0.48}], "angles_degrees": {"N–Hf–N": [106, 109, 110, 111, 114]}, "centre's_charge_e": {"intrinsic": 1.38, "Bader": 2.45}, "dipole_moment_D": 2.32, "highest_filled_level_eV": -6.22, "orbital_gap_eV": 5.87, "zero_point_energy_kJ_per_mol": 788.7, "entropy_at_298_K_J_per_mol_K": 664, "strongest_harmonic_infrared_bands_[cm⁻¹,km/mol]": [[885, 468], [945, 492], [988, 539], [2196, 282], [2972, 526]], "atoms_Å": "Hf 0.000 0.000 0.000; C 1.787 -2.551 -0.079; N 0.713 -1.819 0.546; C 0.112 -2.563 1.627; H 1.440 -3.502 -0.509; H 2.242 -1.968 -0.883; H 2.581 -2.792 0.642; H -0.693 -1.993 2.101; H 0.846 -2.801 2.411; H -0.320 -3.513 1.283; C 1.356 1.875 -2.132; N 0.797 0.602 -1.757; C 0.824 -0.351 -2.842; H 2.401 1.777 -2.457; H 1.337 2.569 -1.289; H 0.798 2.334 -2.960; H 0.371 -1.304 -2.544; H 1.851 -0.567 -3.169; H 0.263 0.008 -3.715; C 1.110 1.168 2.700; N 0.422 1.341 1.448; C -0.139 2.663 1.302; H 1.509 0.155 2.780; H 0.442 1.339 3.556; H 1.952 1.868 2.799; H -0.845 2.899 2.112; H -0.691 2.757 0.360; H 0.638 3.440 1.303; Si -3.112 -0.061 1.094; N -2.070 0.062 -0.267; Si -2.729 0.491 -1.799; H -2.281 -0.325 2.305; H -3.884 1.189 1.344; H -4.094 -1.174 0.967; H -2.215 -0.391 -2.882; H -2.410 1.896 -2.182; H -4.215 0.361 -1.771"}}, {"species": "Hf(NMe2)3", "name": "tris(dimethylamido)hafnium", "formula": "C6H18HfN3", "spin": "doublet", "⟨S²⟩_in_ωB97M-V": 0.752, "starts_relaxed": {"by the learned potential": 32, "by DFT, until clearly higher": 1}, "in_PBE0-D3(BJ)": {"bonds_to_the_centre": [{"ligand": "NMe2", "count": 3, "distances_Å": {"Hf–N": 2.024}, "bond_order": 1.01, "relaxed_force_constant_N_per_m": 302, "ligand's_intrinsic_charge_e": -0.33}], "angles_degrees": {"N–Hf–N": [120]}, "centre's_charge_e": {"intrinsic": 0.98, "Bader": 1.86}, "centre's_intrinsic_spin_population": 1.04, "dipole_moment_D": 0.32, "highest_filled_level_eV": -4.0, "orbital_gap_eV": 3.04, "zero_point_energy_kJ_per_mol": 639.5, "entropy_at_298_K_J_per_mol_K": 534, "strongest_harmonic_infrared_bands_[cm⁻¹,km/mol]": [[984, 354], [1293, 151], [2971, 678], [3010, 225], [3069, 131]], "atoms_Å": "Hf 0.000 0.000 0.000; C 2.575 1.302 -0.858; N 1.780 0.101 -0.957; C 2.414 -0.897 -1.779; H 2.723 1.781 -1.837; H 3.569 1.097 -0.437; H 2.100 2.036 -0.198; H 3.382 -1.215 -1.366; H 2.600 -0.523 -2.796; H 1.783 -1.784 -1.875; C -2.120 1.656 1.350; N -0.992 1.705 0.450; C -0.739 3.041 -0.024; H -1.969 2.306 2.224; H -3.052 1.972 0.860; H -2.275 0.643 1.735; H 0.094 3.054 -0.732; H -1.612 3.456 -0.546; H -0.493 3.728 0.798; C -0.179 -3.003 0.102; N -0.945 -1.782 0.170; C -2.350 -2.036 0.350; H 0.892 -2.793 0.006; H -0.301 -3.609 1.011; H -0.474 -3.627 -0.754; H -2.553 -2.567 1.292; H -2.920 -1.104 0.363; H -2.756 -2.652 -0.465"}}, {"species": "NSi2H6", "name": "disilylaminyl radical", "formula": "H6NSi2", "smiles": "[SiH3][N][SiH3]", "spin": "doublet", "⟨S²⟩_in_ωB97M-V": 0.754}], "run_times": ["search over shapes, conformers and spins, with the learned potential OrbMol-v2, 3 runs (9 to 37 atoms): 14 to 468 s each on 4 vCPUs (AMD EPYC).", "PBE0-D3(BJ) relaxations and vibrations, in the DFT code, 2 runs (28 to 37 atoms): 367 to 1,235 s each on 16 vCPUs (AMD EPYC).", "single points in four functionals, with PBE0's charges and bond orders, in the DFT code, 2 runs (28 to 37 atoms): 234 to 333 s each on 16 vCPUs (AMD EPYC).", "PBE0-D3(BJ) relaxations and vibrations, in the DFT code (9 atoms): 34 s on 4 vCPUs (AMD EPYC).", "single points in four functionals, with PBE0's charges and bond orders, in the DFT code (9 atoms): 33 s on 4 vCPUs (AMD EPYC).", "PBE0 single points without and with spin–orbit coupling, in the DFT code (37 atoms): 62 s on 16 vCPUs (AMD EPYC).", "CCSD(T) in a triple-zeta basis, and MP2 in a quadruple-zeta one, in the DFT code (37 atoms): 90 s on one H200.", "PBE0 single points without and with spin–orbit coupling, in the DFT code (28 atoms): 122 s on 8 vCPUs (AMD EPYC).", "CCSD(T) in a triple-zeta basis, and MP2 in a quadruple-zeta one, in the DFT code (28 atoms): 174 s on one H100.", "PBE0 single points without and with spin–orbit coupling, in the DFT code (9 atoms): 111 s on 4 vCPUs (AMD EPYC).", "CCSD(T) in a triple-zeta basis, and MP2 in a quadruple-zeta one, in the DFT code (9 atoms): 49 s on 8 vCPUs (AMD EPYC).", "PBE0-D3(BJ) single points of the two unrelaxed fragments, in the DFT code (28 atoms): 35 s on 16 vCPUs (AMD EPYC)."]}